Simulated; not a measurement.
{"formula": "Sr4RhCu3", "space_group": "Pmm2", "property": "relaxed structure and formation energy", "method": {"name": "r²SCAN", "program": "dft", "known_error": "On alloys and other crystals with few anions or none in our tests, it missed measured formation enthalpies by 0.05 eV per atom and volumes by 1.5% on average. Its competing phases and elements may have used any of our builds. Put on one zero, their energies agreed within 0.13 meV per atom in nine of ten, but about one magnetic run in fifty ended in another state."}, "notes": ["A learned potential took the relaxation's first steps, and DFT finished it. No distortion of lower symmetry was looked for, except any that an order of spins or orbitals brings, so the crystal may be unstable against one.", "The hull is built from a list of measured and predicted phases of these elements, in the same method. Most of those were relaxed by a learned potential and then loosely by DFT, which in a few left the potential's cell as it was.", "In our tests the cohesive energies of 22 transition metals missed by 0.4 eV per atom on average, and a compound carries its elements' errors in proportion.", "The states at the Fermi level are averaged over about 0.1 eV.", "A label such as Sr1 counts that element's sites, in the structure's order.", "The formation energy is relative to fcc Sr (ferromagnetic in r²SCAN, unlike the real metal; the moments lower that metal by about 8 meV per Sr atom), fcc Rh and fcc Cu.", "Our list of phases has no other structure of this formula, so none was compared."], "values": {"formation_energy_eV_per_atom": -0.104, "energy_above_hull_meV_per_atom": 43, "cohesive_energy_eV_per_atom": 3.14, "band_gap_eV": 0.0, "states_at_fermi_level_per_eV_per_atom": 0.57, "unenhanced_sommerfeld_coefficient_mJ_per_K2_per_mol_of_atoms": 1.34, "density_g_per_cm3": 4.85, "volume_Å3_per_atom": 27.55, "magnetic_order": "none", "dimensions_of_bonding": 3, "is_polar": true, "nearest_neighbours_Å": {"Cu–Cu": 2.45, "Rh–Cu": 2.49, "Sr–Rh": 3.06, "Sr–Cu": 3.11}, "neighbours": {"Sr1": "6 Cu (2 at 3.17 and 4 at 3.31 Å), 1 Rh at 3.34 Å and 6 Sr (4 at 3.93 and 2 at 3.97 Å)", "Sr2": "2 Rh at 3.06 Å, 5 Cu (4 at 3.24 and 1 at 3.67 Å) and 6 Sr (2 at 3.74 and 4 at 4.06 Å)", "Sr3": "7 Cu (2 at 3.13, 4 at 3.29 and 1 at 3.48 Å) and 6 Sr (2 at 3.97 and 4 at 4.06 Å)", "Sr4": "3 Cu (2 at 3.11 and 1 at 3.51 Å), 4 Rh at 3.26 Å and 6 Sr (2 at 3.74 and 4 at 3.93 Å)", "Rh": "2 Cu at 2.49 Å (122° apart) and 7 Sr (2 at 3.06, 4 at 3.26 and 1 at 3.34 Å)", "Cu1 and Cu3": "2 Cu at 2.45 Å (125° apart) and 7 Sr at 3.13 to 3.67 Å", "Cu2": "2 Rh at 2.49 Å (122° apart) and 7 Sr (2 at 3.11, 4 at 3.24 and 1 at 3.48 Å)"}, "lowest_mixture_of_other_formulas": [{"formula": "SrCu", "space_group": "P6_3/mmc", "share_of_atoms": 0.5, "formation_energy_eV_per_atom": -0.076, "structure_is_from": "the Materials Project"}, {"formula": "Sr2RhCu", "space_group": "R3m", "share_of_atoms": 0.5, "formation_energy_eV_per_atom": -0.218, "structure_is_from": "OQMD"}], "energy_above_that_mixture_meV_per_atom": 43}, "structure": {"cell": {"a": 4.353, "b": 4.461, "c": 11.351}, "sites": [["Sr", "1a", 0, 0, 0], ["Sr", "1b", 0, 0.5, 0.4785], ["Sr", "1c", 0.5, 0, 0.7077], ["Sr", "1d", 0.5, 0.5, 0.2105], ["Rh", "1a", 0, 0, 0.2942], ["Cu", "1b", 0, 0.5, 0.8019], ["Cu", "1c", 0.5, 0, 0.4013], ["Cu", "1d", 0.5, 0.5, 0.901]], "relaxed_in": "r²SCAN", "before_relaxation": {"source": "a calculated one from the Alexandria database", "space_group": "Pmm2", "cell": {"a": 4.375, "b": 4.466, "c": 11.437}, "sites": [["Sr", "1a", 0, 0, 0], ["Sr", "1b", 0, 0.5, 0.4792], ["Sr", "1c", 0.5, 0, 0.7082], ["Sr", "1d", 0.5, 0.5, 0.2106], ["Rh", "1a", 0, 0, 0.2911], ["Cu", "1b", 0, 0.5, 0.7987], ["Cu", "1c", 0.5, 0, 0.4053], ["Cu", "1d", 0.5, 0.5, 0.9052]]}}, "notes_on_the_results": {"notes": ["No lower state came from starting with parallel spins."]}, "run_times": {"relaxation_and_ground_state": ["The learned potential PET-MAD, first guess at the structure, which DFT may not use (8 atoms): 17 s on 4 vCPUs (AMD EPYC).", "r²SCAN single point, 5 runs (8 atoms): from 15 s (168 k-points, light settings) to 33 s (384 k-points) on 4 vCPUs (AMD EPYC), summing to 2.2 min.", "r²SCAN relaxation, 2 runs (8 atoms): 13 s (196 k-points, 4 steps) and 18 s (384 k-points, 5 steps) on 16 vCPUs (AMD EPYC).", "r²SCAN single point with band energies (8 atoms, 210 k-points, bands at 207 k-points): 18 s on 16 vCPUs (AMD EPYC).", "Together these used 23 vCPU-minutes."]}}